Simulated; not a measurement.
{"formula": "La4SbTe2Se", "space_group": "P2/m", "property": "lattice thermal conductivity", "of": {"temperature_K": 600}, "method": {"name": "the phonons' Boltzmann equation with three-phonon, four-phonon and isotope scattering but none by electrons, and wave-like tunnelling between branches, on forces from r²SCAN+rVV10", "program": "The DFT code, phono3py 4.13 and FourPhonon 1.3, with our own scripts for the force constants", "known_error": "In our test on six metals, against the lattice's part in published calculations that have the electrons' scattering, three came within 15% and three were about 2 to 4 times too high, and four carbides and nitrides that we checked for their high values were 4 to 9 times too high."}, "notes": ["Te and Se are ordered here on sites with like surroundings, over which a real sample may mix them at random. The conductivity is the ordered model's. Scattering by disorder is left out, so the disordered alloy's may be several times lower, above all where it mixes unlike masses.", "The conductivity is a mean over directions, for the perfect lattice as it is at 0 K, whether or not that survives to this temperature.", "The force constants were fitted to the forces in 178 randomly displaced supercells, without the long-range forces of Born charges, which need a gap.", "The strongest bonds set the cubic forces' share, which says little of a loosely held atom.", "The carriers' medians are weighted by the heat that each mode carries, and that of the free path needn't be the product of the other two. These medians follow whichever modes still carry the heat, so more scattering can raise them.", "Branches are counted from the lowest at each wavevector.", "The phonons' mesh has 1,377 wavevectors, and a listed mode's share of the heat is that of all its equivalent wavevectors together. The modes nearest Γ also stand for the longer waves that the mesh misses, so their shares, and those of the lowest frequencies, depend on the mesh. The four-phonon rates are sampled at random, so the lifetime and share of a mode that is scattered mostly that way can be far off.", "Tunnelling between branches is in the conductivity, and is left out of the shares of the heat and of the medians. Tunnelling isn't calculated again for any figure in grains, with one isotope or without four-phonon scattering.", "The grains' walls are taken to scatter every phonon.", "The heat capacity and the diffusivity too are the vibrations' alone.", "The supercells' electrons are smeared by 0.2 eV, which weakens any anomaly that comes from the Fermi surface.", "Wavevectors q are in the reciprocal axes of the conventional cell.", "The values leave out spin–orbit coupling."], "caution": "Some of these results are doubtful; see the notes after them.", "values": {"conductivity_W_per_m_K": 7.0, "conductivity_by_axis_W_per_m_K": {"a": 6.8, "b": 7.2, "c": 6.8}, "isotopically_pure_conductivity_W_per_m_K": 7.0, "conductivity_in_100_nm_grains_W_per_m_K": 5.1, "lattice_thermal_diffusivity_mm2_per_s": 5.5, "isochoric_heat_capacity_MJ_per_m3_K": 1.26, "heat_carriers": {"median_free_path_nm": 30, "median_speed_km_per_s": 2.2, "median_lifetime_ps": 12, "percent_of_heat_capacity_that_carries_half_the_heat": 5.2}, "frequency_below_which_heat_is_carried_cm-1": {"50%": 53, "90%": 98}, "percent_of_heat_by_frequency_cm-1": {"0 to 20": 10, "20 to 40": 20, "40 to 60": 31, "60 to 80": 18, "80 to 100": 12, "100 to 120": 5, "over 120": 3}, "percent_of_heat_by_branch": {"1": 26, "2": 20, "3": 16, "4": 6, "5": 5, "6": 4, "7 to 24": 23}, "modes_that_carry_the_most_heat": [{"branch": 3, "at": "q = (1/9, 0, 0)", "equivalent_wavevectors": 2, "frequency_cm-1": 18, "speed_km_per_s": 3.6, "lifetime_ps": 100, "percent_of_heat": 0.9}, {"branch": 1, "at": "q = (0, 1/17, 0)", "equivalent_wavevectors": 2, "frequency_cm-1": 7, "speed_km_per_s": 1.6, "lifetime_ps": 530, "percent_of_heat": 0.8}, {"branch": 3, "at": "q = (0, 0, 1/9)", "equivalent_wavevectors": 2, "frequency_cm-1": 18, "speed_km_per_s": 3.5, "lifetime_ps": 96, "percent_of_heat": 0.8}, {"branch": 1, "at": "q = (0, 1/17, 1/9)", "equivalent_wavevectors": 4, "frequency_cm-1": 11, "speed_km_per_s": 1.6, "lifetime_ps": 250, "percent_of_heat": 0.7}, {"branch": 1, "at": "q = (1/9, 1/17, 0)", "equivalent_wavevectors": 4, "frequency_cm-1": 11, "speed_km_per_s": 1.6, "lifetime_ps": 260, "percent_of_heat": 0.7}, {"branch": 2, "at": "q = (1/9, 0, −1/9)", "equivalent_wavevectors": 2, "frequency_cm-1": 9, "speed_km_per_s": 1.6, "lifetime_ps": 360, "percent_of_heat": 0.6}, {"branch": 1, "at": "q = (1/9, 0, −1/9)", "equivalent_wavevectors": 2, "frequency_cm-1": 9, "speed_km_per_s": 1.6, "lifetime_ps": 360, "percent_of_heat": 0.6}, {"branch": 3, "at": "q = (0, 1/17, 0)", "equivalent_wavevectors": 2, "frequency_cm-1": 17, "speed_km_per_s": 3.9, "lifetime_ps": 56, "percent_of_heat": 0.5}], "heat_capacity_weighted_anharmonic_linewidth_percent_of_frequency": 1.9, "that_linewidth_without_four_phonon_scattering_percent": 0.7, "cubic_forces_at_classical_thermal_displacements_percent_of_harmonic": 25, "four_phonon_percent_of_heat_carrying_phonons_scattering": 21, "tunnelling_percent_of_conductivity": 4}, "structure": {"cell": {"a": 7.79, "b": 4.501, "c": 7.883, "beta": 109.26}, "sites": [["La", "2m", 0.2646, 0, 0.7697], ["La", "2n", 0.2536, 0.5, 0.2368], ["Sb", "1a", 0, 0, 0], ["Te", "1f", 0, 0.5, 0.5], ["Te", "1g", 0.5, 0, 0.5], ["Se", "1e", 0.5, 0.5, 0]], "relaxed_in": "r²SCAN+rVV10", "starting_structure": "a calculated one from the Alexandria database"}, "ground_state": {"method": "r²SCAN+rVV10", "program": "dft", "energy_above_hull_meV_per_atom": 14, "magnetic_order": "none"}, "notes_on_the_results": {"notes": ["Its phonons live so long that scattering by electrons, which is left out, may well dominate. So the conductivity may be several times too high, and fall too fast with temperature.", "In r²SCAN+rVV10 the crystal has no gap, or one of under 0.1 eV. Heat that electrons carry, which is most of a good metal's, is left out, and so is their scattering of phonons. In our test, InAs, InSb and black phosphorus, whose calculated gaps are under 0.1 eV, came within 13% of their measured conductivities. Cu, TiC and θ-TaN came within 15% of the lattice's part in published calculations that have that scattering, but W was 4 times as high. Al was about 2 to 3.5 times as high as published even without it.", "The conductivity would be 35% higher without four-phonon scattering, and 2% lower in the relaxation-time approximation.", "Our own correction for the longest sound waves, which phono3py's mesh samples poorly, gives 4% of the conductivity.", "A separate calculation of its harmonic spectrum, by frozen waves, found no imaginary mode at its own wavevectors."]}, "run_times": {"this_property": ["Drawing of randomly displaced supercells: 1 s on 4 vCPUs (Intel Xeon).", "r²SCAN+rVV10 single point, 182 runs: from 31 s (24 atoms, 18 k-points) to 3.8 min (40 atoms, 36 k-points) on 16 vCPUs, summing to 4.2 h.", "phono3py and FourPhonon, phonon Boltzmann transport with three-phonon scattering and randomly sampled four-phonon processes, after a fit of force constants to given forces (8 atoms, 1,377 three-phonon q-points): 6.3 min on 16 vCPUs (AMD EPYC).", "Together these used 69 vCPU-hours."]}}